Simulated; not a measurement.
{"formula": "CsPu2Br6", "space_group": "P-31m", "property": "magnetic ordering temperature, exchange couplings and magnons", "method": {"name": "r²SCAN+U (U = 1 eV on Pu) fit to collinear orders' energies, with a classical Monte Carlo", "program": "The DFT code and UppASD 6.0.2", "known_error": "Our tests had too few crystals with such spins to give its error."}, "notes": ["These values belong to the calculated collinear order, which may well not be the real one, and another order would have others.", "The couplings are from the energies of collinear orders, with the relaxed crystal held. 12 runs were made, in cells of up to 18 atoms. The k-meshes have 24 to 64 points. The order's distortion, which is averaged out of the structure, is left out of these runs too. It lowers the calculated order, so the model can understate that order's stability and its ordering temperature.", "The Curie–Weiss temperature is much rougher than an ordering temperature, and can have the wrong sign where couplings compete.", "With the same couplings, quantum spins S would have mean-field and Curie–Weiss temperatures (S + 1)/S times as large as these classical ones.", "With a U the couplings and magnons may still be too strong. Classical spins order too low, which can hide that in the temperature.", "The remaining notes are on the crystal's structure and ground state.", "In our tests, r²SCAN+U put plutonium's dihalides, Pu₂Cl₅ and Pu₂Br₅ 40 to 110 meV per atom below mixtures of the metal and the trihalide. That is doubtful, since a study of the phase diagram of Pu and PuCl₃ found no lower chloride (Los Alamos report LADC-5728).", "An order of f orbitals can distort a crystal far more here than it really does.", "r²SCAN+U can choose the wrong magnetic order, or give one to a crystal that really has none."], "caution": "Some of these results are doubtful; see the notes after them.", "structure": {"cell": {"a": 7.699, "c": 7.856}, "sites": [["Cs", "1a", 0, 0, 0], ["Pu", "2d", "1/3", "2/3", 0.5], ["Br", "6k", 0.3778, 0, 0.2821]], "relaxed_in": "r²SCAN+U (U = 1 eV on Pu)", "starting_structure": "a guess, made by putting other elements into another crystal's structure, and relaxing or resizing it with learned potentials"}, "values": {"curie_temperature_K": null}, "ground_state": {"method": "r²SCAN+U", "program": "dft", "energy_above_hull_meV_per_atom": 2, "magnetic_order": "ferromagnetic", "kind_of_order_is_decided_in_this_method": false}, "notes_on_the_results": {"notes": ["Because of the f moments of Pu, none of the figures below is given as a value.", "They are fitted to E = −Σ J e·e over pairs of unit vectors, so a positive J favours parallel spins. There are 5 couplings, out to 9.0 Å, which take in those of longer bonds. Of the couplings, 2 are too small to tell from none, and taken as none. The fit misses the energies by 0.20 meV per spin, where those energies span 61 meV per spin. The spins are Pu 5.5 μB, by the orders' net moments. Spin–orbit coupling is left out, and the functional describes the f moments of Pu badly, so what follows may be far from the truth.", "The chief couplings in meV, each with the first atom's number of such neighbours: Pu–Pu +2.2 (3 at 4.45 Å), −0.32 (6 at 7.70 Å), +18.2 (3 at 8.89 Å).", "All of one atom's couplings add up to: Pu +59.2 meV.", "In the model this order is stable against every small turn, so no spiral, canting or other order lies lower.", "In a classical Monte Carlo (UppASD) it orders at 129 K, against 229 K in mean field. In one direction its order has next to no stiffness, since its layers or chains are hardly coupled or since couplings cancel, and a lone layer or chain of such spins never quite orders. So the Monte Carlo's figure is only an estimate: the temperature at which the order spreads across the finite sample that was simulated, or across one of its layers. Whether and where the real crystal orders would depend on its anisotropy and on quantum fluctuations, which are left out. The Curie–Weiss temperature is +229 K for these classical spins.", "Magnons, by UppASD's linear spin-wave theory without anisotropy: their band is 44 meV wide, and the long waves depend too much on distant couplings to be settled.", "The remaining notes are on the crystal's structure and ground state.", "The ground state's moments on plutonium are the spins alone, without the orbital moments that spin–orbit coupling brings. The real moments on plutonium, and their order, may be quite different, or they may vanish.", "The magnetic order is undecided, since the lowest states are too close to rank with confidence.", "An order of the f orbitals strains the crystal by up to 2.0% and shifts atoms by up to 0.08 Å, which is averaged out in the structure that is given."]}, "run_times": {"this_property": ["r²SCAN+U single point, 5 runs (spin-polarised): from 80 s (9 atoms, 4×4×4 k-mesh) to 5.3 min (18 atoms, 32 k-points) on 4 vCPUs, summing to 12 min.", "r²SCAN+U single point, 7 runs (18 atoms, spin-polarised): from 35 s to 3.4 min (both of those: 24 k-points) on 16 vCPUs, summing to 9.5 min.", "UppASD, classical Heisenberg Monte Carlo temperature scan with the model's ground state and spin waves (2 spins and 12 couplings per cell, supercells of some thousands of spins): 26 s on 16 vCPUs (AMD EPYC).", "Together these used 3.4 vCPU-hours."]}}